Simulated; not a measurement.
{"formula": "CuCoP2O7", "space_group": "P1", "property": "surface energy and band edges", "of": {"face": "(0 1 0)", "terminations": ["2 O, with Cu at 0.34 Å beneath it as cut", "O, with O at 0.12 Å and Co at 0.25 Å beneath it as cut"]}, "method": {"name": "r²SCAN+U (U = 2.3 eV on Co) on a slab", "program": "dft"}, "notes": ["The cut breaks 8.3 Co–O (2.05 to 2.16 Å) and 8.3 Cu–O (1.96 to 2.51 Å) bonds per nm², for the two new faces together.", "The slab's two sides differ, so its energy and stress are their means, and any pair of numbers is in the order of the terminations.", "With a U, the d or f electrons at a face may have several states, and no other was sought.", "The slab is bare and stoichiometric. A learned potential (PET-OMat) chose its cut.", "The remaining notes are on the crystal's structure and ground state.", "r²SCAN binds monovalent Cu in oxides too weakly against divalent Cu and the metal, by about 0.1 eV for each Cu atom in our test against measurement. So it makes Cu₂O unstable against CuO and Cu, though the real one is stable.", "r²SCAN+U can choose the wrong magnetic order, or give one to a crystal that really has none.", "With a U, an order of the d orbitals can distort a crystal far more than it really does."], "caution": "Some of these results are doubtful; see the notes after them.", "structure": {"cell": {"a": 4.555, "b": 5.231, "c": 5.411, "alpha": 101.29, "beta": 100.87, "gamma": 101.12}, "sites": [["Cu", "1a", 0, 0, 0], ["Co", "1a", 0.9897, 0.6456, 0.4066], ["P", "1a", 0.4231, 0.5123, 0.895], ["P", "1a", 0.6038, 0.1, 0.4763], ["O", "1a", 0.2399, 0.6717, 0.7521], ["O", "1a", 0.243, 0.3541, 0.0467], ["O", "1a", 0.2905, 0.9322, 0.3093], ["O", "1a", 0.5323, 0.3089, 0.6952], ["O", "1a", 0.7277, 0.6955, 0.0681], ["O", "1a", 0.7874, 0.932, 0.6183], ["O", "1a", 0.7883, 0.2535, 0.3249]], "relaxed_in": "r²SCAN+U (U = 2.3 eV on Co)", "starting_structure": "a calculated one from the Materials Project", "slab": {"atoms": 110, "thickness_A": 24.9, "surface_cell": {"a": 5.41, "b": 9.11, "gamma": 100.9}}}, "values": {"mean_surface_energy_J_per_m2": null, "ionisation_energy_eV": null, "electron_affinity_eV": null}, "ground_state": {"method": "r²SCAN+U", "program": "dft", "energy_above_hull_meV_per_atom": 25, "magnetic_order": "antiferromagnetic"}, "notes_on_the_results": {"notes": ["As cut, the slab has an electric field inside, from a polar cut or from charge that passes between its sides, and it wasn't relaxed. Another termination of this face needn't have one. Such a field tilts a slab's levels, and makes its energy depend on its thickness. So its figures are unreliable, and none is given as a value.", "The remaining notes are on the crystal's structure and ground state.", "The crystal's relaxation began in space group C2 with 11 atoms in the primitive cell, and didn't keep that symmetry.", "The crystal lies 25 meV per atom above another structure of this formula, one built by analogy with a form of ZnCoP₂O₇, in space group P2_1/c.", "The crystal has moments on Cu, which has no U, and in our tests on such compounds the gap in r²SCAN+U was typically a third of HSE06's."], "on_the_method": {"known_error": "None applies, since it gives no value."}}, "run_times": {"this_property": ["The learned potential PET-OMat, first guess at the structure, which DFT may not use (22 atoms): 10 s on 4 vCPUs (AMD EPYC).", "The learned potential PET-OMat, screening and relaxations of candidate slabs, 4 runs: from 2.6 min (at most 96 atoms, 1 face) to 6.9 min (at most 96 atoms, 12 faces) on 16 vCPUs, summing to 18 min.", "r²SCAN+U single point, 13 runs (spin-polarised): from 16 s (22 atoms, 48 k-points) to 18 min (66 atoms, 110 k-points, cell with vacuum) on 16 vCPUs (AMD EPYC), summing to 67 min.", "r²SCAN+U single point (110 atoms, 60 k-points, spin-polarised, cell with vacuum): 21 min on 32 vCPUs (AMD EPYC).", "r²SCAN+U relaxation in a fixed cell, 5 runs (spin-polarised): from 43 s (22 atoms, 48 k-points, 6 steps) to 15 min (66 atoms, 49 k-points, cell with vacuum, 13 steps) on 16 vCPUs (AMD EPYC), summing to 28 min.", "r²SCAN+U single point with band energies, 2 runs (spin-polarised): 12 s (22 atoms, 36 k-points, bands at 1 k-point) and 8.0 min (66 atoms, 110 k-points, bands at 38 k-points, cell with vacuum) on 16 vCPUs (AMD EPYC).", "HSE06 single point with band energies (22 atoms, 36 k-points, bands at 5 k-points, spin-polarised): 1.7 min on 16 vCPUs (AMD EPYC).", "Together these used 44 vCPU-hours.", "These runs were for 3 cuts of its faces together."]}}